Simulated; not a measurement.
{"formula": "TiBe12", "space_group": "I4/mmm", "property": "the elastic constants, and the bulk, shear and Young's moduli", "method": {"name": "small strains, starting from the crystal as relaxed in OFR2", "program": "VASP 6.6.1", "run_in": "OFR2", "as_run": ["VASP strained the relaxed crystal, in OFR2."], "in_general": "The cell is strained slightly along each independent direction, its atoms are relaxed, and the elastic constants are read from the stresses, in the ground state's own method and magnetic order. The moduli are Hill's means for a dense polycrystal at 0 K. They say how a perfect crystal gives at first, and nothing of when it yields or breaks. Our DFT code, VASP or ABINIT gives the forces and stresses, and our own scripts fit the constants to them. Outside our DFT code they also relax the atoms, and they correct VASP's stress for its cutoff."}, "notes": ["VASP strained the relaxed crystal, in OFR2."], "structure": {"cell": {"a": 7.322, "c": 4.161}, "sites": [["Ti", "2a", 0, 0, 0], ["Be", "8f", 0.25, 0.25, 0.25], ["Be", "8i", 0.351, 0, 0], ["Be", "8j", 0.2837, 0.5, 0]], "relaxed_in": "OFR2", "starting_structure": "a calculated one from the Materials Project"}, "values": {"bulk_modulus_in_GPa": 127, "shear_modulus_in_GPa": 138, "Young's_modulus_in_GPa": 304}, "notes_on_the_results": {"notes": ["Elastic constants in GPa (atoms relaxed under strains of about 2%, x along a and y in the plane of a and b): C₁₁ = 360, C₁₂ = −2.5, C₁₃ = 33.4, C₃₃ = 297, C₄₄ = 131, C₆₆ = 117.", "A polycrystal, by Hill's mean: bulk modulus 127 GPa, shear modulus 138 GPa, Young's modulus 304 GPa, Poisson's ratio 0.10."]}, "run_times": {"this_calculation": ["The learned potential PET-OMat, finite-difference Hessian to precondition DFT's relaxation, 4 runs (13 atoms): 12 to 13 s each on 4 vCPUs (AMD EPYC), summing to 51 s.", "VASP, OFR2 relaxation in a fixed cell for the elastic constants, 4 runs (13 atoms, 14×14×14 k-mesh): from 4.5 min (2 steps) to 12 min (3 steps) on 32 vCPUs, summing to 35 min.", "Together these used 19 vCPU-hours."]}}